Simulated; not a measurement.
{"formula": "Rh5Ga6", "space_group": "Immm", "property": "orbital make-up of the electronic states", "method": {"name": "r²SCAN, with Löwdin's projections of the states", "program": "our DFT code", "known_error": "In our tests on 61 crystals, our DFT code and VASP agreed within 0.05 eV on a centre and 1 point on a share nine times in ten, but another choice of orbitals often changes a share by 10 to 60% of itself, and typically moves a centre by 0.1 eV, or by 0.3 for an early metal's d and 0.7 for a metal's p."}, "notes": ["Our DFT code projects the states on free atoms' orbitals, made orthogonal by Löwdin's method, and our own script averages over energy, so counts and shares are approximate.", "A shell's centre is the mean energy of the middle 80% of its filled states, over all its element's atoms, and its marks are the means around their 10% and 90% points. Its count includes its share of the bonds, so a formally empty shell has one too.", "Energies are from the Fermi level, and states are counted down to −12 eV, or −17 for Ga 4s and Ga 4p. A shell may have gaps between its marks, so its centre is a mean and needn't be a level. Weight in a distant band can pull a mark far out, and the centre too.", "Densities of states are of both spins, and are converged to about 5%, except beside narrow peaks and in dips. Those at the Fermi level are averaged over about 0.1 eV, so beside a steep edge they take in its tail.", "The rest of the states lies in shells that aren't named, such as most elements' outer s, or in no orbital, as between the atoms. Most metals' empty p shells aren't projected on, so their neighbours' counts and shares take in part of that weight."], "values": {"filled_shells": {"Rh 4d": {"electrons_per_atom": 8.4, "centre_eV": -3.04, "lower_mark_eV": -5.6, "upper_mark_eV": -1.4}, "Ga 4s": {"electrons_per_atom": 1.0, "centre_eV": -7.83, "lower_mark_eV": -10.1, "upper_mark_eV": -4.5}, "Ga 4p": {"electrons_per_atom": 2.0, "centre_eV": -4.47, "lower_mark_eV": -8.6, "upper_mark_eV": -1.2}}, "states_at_the_fermi_level_per_eV_per_atom": 0.3, "mean_states_per_eV_per_atom_in_ranges_from_the_fermi_level": {"−1.5 to 0 eV": 0.36, "−0.3 to 0 eV": 0.34, "0 to 0.3 eV": 0.31, "0 to 1.5 eV": 0.38}, "shares_at_the_fermi_level_percent": {"Rh 4d": 56, "Ga 4p": 33, "Ga 4s": 6, "the rest": 5}, "states_at_the_fermi_level_per_eV_per_atom_of_its_element": {"Rh 4d": 0.37, "Ga 4s": 0.033, "Ga 4p": 0.18}}, "structure": {"cell": {"a": 4.24, "b": 5.828, "c": 12.732}, "sites": [["Rh", "2a", 0, 0, 0], ["Rh", "4i", 0, 0, 0.3271], ["Rh", "4j", 0.5, 0, 0.1608], ["Ga", "4h", 0, 0.2311, 0.5], ["Ga", "8l", 0, 0.2599, 0.1612]], "relaxed_in": "r²SCAN", "starting_structure": "a calculated one from the Alexandria database"}, "ground_state": {"method": "r²SCAN", "program": "our DFT code", "energy_above_hull_meV_per_atom": 10, "magnetic_order": "none"}, "notes_on_the_results": {"notes": ["Within 1.5 eV of the Fermi level the density of states, per eV and atom and averaged over about 0.1 eV, is highest (1.00) at the lower end of that range. Within 1.5 eV of the Fermi level it is lowest (0.25) at −0.55 eV."]}, "run_times": {"this_property": ["Our DFT code, r²SCAN single point with density of states (11 atoms, 9×9×9 k-mesh, 16×16×16 k-mesh for the density of states): 38 s on 16 vCPUs (AMD EPYC)."]}}